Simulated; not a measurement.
{"formula": "LiCuF6", "space_group": "C2/c", "property": "band gap", "method": {"name": "HSE06, without phonons or spin–orbit coupling, but for the values that name the coupling", "program": "dft", "known_error": "In our one test on a compound with trivalent Cu, Ag or Au, the mixed-valent AgO, HSE06's gap was a few tenths of an eV narrower than the measured one, though it often overstates other metals' gaps between d levels."}, "notes": ["If this gap lies between the filled and the empty d levels of Cu, HSE06 may overstate it, since in pyrite it sets such levels over 1 eV farther apart than GW does (Zhang and Jiang, 2021, Front. Chem. 9, 747972).", "Coordinates of k are in the reciprocal axes of the conventional cell."], "structure": {"cell": {"a": 7.933, "b": 5.701, "c": 8.429, "beta": 92.08}, "sites": [["Li", "4e", 0, 0.5304, 0.25], ["Cu", "4c", 0.25, 0.25, 0], ["F", "8f", 0.0701, 0.1852, 0.8789], ["F", "8f", 0.127, 0.2577, 0.17], ["F", "8f", 0.2028, 0.4521, 0.4666]], "relaxed_in": "r²SCAN", "starting_structure": "a calculated one from the Alexandria database"}, "values": {"band_gap_eV": 2.26, "gap_type": "indirect", "valence_top_at": "Γ", "conduction_bottom_at": "zone-boundary point k = (1, 0, 0)", "least_direct_gap_eV": 2.37, "least_direct_gap_at": "zone-boundary point k = (1, 0, 0)", "band_gap_with_spin_orbit_eV": 2.26}, "ground_state": {"method": "r²SCAN", "program": "dft", "energy_above_hull_meV_per_atom": 122, "band_gap_eV": 0.92, "magnetic_order": "none"}, "notes_on_the_results": {"notes": ["Spin–orbit coupling doesn't change the gap in r²SCAN on this structure, and so is taken not to change HSE06's.", "In hindsight, the test on AgO probably shows no error of HSE06's.", "The remaining notes are on the crystal's structure and ground state.", "Another structure of this formula, one built by analogy with a form of LiAuF₆, in space group R-3, lies 14 meV per atom below the crystal."]}, "run_times": {"this_property": ["HSE06 single point with band energies (16 atoms, 108 k-points, bands at 8 k-points): 40 s on 16 vCPUs (Intel Xeon).", "r²SCAN+SOC single point with band energies (16 atoms, 96 k-points, with a search for the band edges over many further k-points): 17 s on 16 vCPUs (Intel Xeon).", "Together these used 15 vCPU-minutes.", "Of these, the runs added for a study of the band edges with spin–orbit coupling (methods run: r²SCAN+SOC) used 4.5 vCPU-minutes.", "A calculation may also rest on runs that weren't added for it."]}}